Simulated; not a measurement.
{"formula": "K2CdP2O7", "space_group": "C2/c", "property": "elastic stiffness", "method": {"name": "r²SCAN, from the stresses under strains of about 1% with the atoms relaxed, at 0 K", "program": "dft", "known_error": "In our tests of r²SCAN on semiconductors and insulators without moments, the bulk modulus was typically 6% from the measured one (167 crystals), and the shear modulus 4%, mostly too high (57)."}, "notes": ["The constants are the independent ones, in Voigt's notation, with x along a and y in the plane of a and b.", "The first three moduli are a polycrystal's, as Hill's means of Reuss's and Voigt's bounds, and they give the sound speeds and the Debye temperature. The hydrostatic bulk modulus is a single crystal's, in the limit of zero pressure. The minimum conductivity is Cahill's estimate of what vibrations alone would carry in the same solid fully disordered, at high temperature, and isn't the crystal's.", "An elastically stable crystal can still have unstable vibrations.", "The remaining notes are on the crystal's structure and ground state.", "The gap in r²SCAN is typically 20 to 30% too narrow, by our tests."], "structure": {"cell": {"a": 9.766, "b": 5.56, "c": 12.806, "beta": 106.88}, "sites": [["K", "8f", 0.1497, 0.2073, 0.668], ["Cd", "4c", 0.25, 0.25, 0], ["P", "8f", 0.027, 0.2828, 0.3699], ["O", "4e", 0, 0.1554, 0.25], ["O", "8f", 0.1048, 0.4818, 0.8654], ["O", "8f", 0.1123, 0.0957, 0.4467], ["O", "8f", 0.1241, 0.3219, 0.1215]], "relaxed_in": "r²SCAN", "starting_structure": "a measured one from the Crystallography Open Database"}, "values": {"bulk_modulus_GPa": 59.8, "shear_modulus_GPa": 28.8, "young_modulus_GPa": 74.4, "poisson_ratio": 0.29, "elastically_stable": true, "elastic_constants_GPa": {"C11": 112, "C12": 48.3, "C13": 37.7, "C22": 105, "C23": 25.9, "C33": 102, "C44": 23.9, "C55": 26.4, "C66": 27.7, "C15": -6.8, "C25": 3.9, "C35": -1.1, "C46": -0.6}, "density_g_per_cm3": 3.64, "hydrostatic_bulk_modulus_GPa": 59.3, "bulk_modulus_bounds_GPa": [59.3, 60.3], "shear_modulus_bounds_GPa": [28.1, 29.4], "universal_anisotropy_index": 0.25, "bulk_over_shear_modulus": 2.08, "young_moduli_along_x_y_z_GPa": [80.7, 81.7, 87.9], "linear_compressibilities_along_x_y_z_per_TPa": [4.1, 5.92, 6.81], "longitudinal_sound_speed_km_per_s": 5.2, "transverse_sound_speed_km_per_s": 2.81, "mean_sound_speed_km_per_s": 3.14, "debye_temperature_K": 389, "minimum_lattice_thermal_conductivity_W_per_m_K": 1.0}, "ground_state": {"method": "r²SCAN", "program": "dft", "energy_above_hull_meV_per_atom": 0, "magnetic_order": "none"}, "run_times": {"this_property": ["r²SCAN relaxation in a fixed cell for the elastic constants, 9 runs (24 atoms, 64 k-points): from 13 s (2 steps) to 35 s (7 steps) on 16 vCPUs (AMD EPYC), summing to 3.8 min."]}}